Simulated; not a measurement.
{"formula": "Rb3Cr(OH)6", "space_group": "R-3c", "property": "phonon spectrum", "method": {"name": "harmonic phonons by finite displacements in r²SCAN+U", "program": "Our DFT code for the forces and phonopy 4.13 for the interpolation, with our own scripts for the force constants and sums", "known_error": "In our tests of r²SCAN, 11 of 136 crystals with a measured structure had an imaginary mode, and in 7 crystals whose lowest mode was at 20i to 73i cm⁻¹, VASP's lay within 9 cm⁻¹ of it."}, "notes": ["The force constants are from frozen waves at 4 distinct wavevectors, on a superlattice that is at least 14 Å across.", "The LO–TO splitting is from Born charges and ε∞ found by perturbation theory in our DFT code with PBEsol+U, on the crystal as relaxed in PBEsol+U, with a U of 2.8 eV on Cr, so the longitudinal modes and the highest frequency are less sure than the rest.", "The optical frequencies at Γ are without the shift of the longitudinal modes.", "The zone's boundary is listed only where a wave doubles the cell.", "The dispersion's lines are in the reciprocal axes of the conventional cell, and run from Γ up to the wave that doubles the primitive cell. A point with * is interpolated, which is least sure for the lowest branches, and can make a real mode imaginary. At ζ = 0 the longitudinal modes have their shift for that direction. Only the lowest and the highest modes are listed, and … stands for the rest.", "A negative frequency is an imaginary one.", "Wavevectors q are in the reciprocal axes of the conventional cell.", "The remaining notes are on the crystal's structure and ground state.", "In our tests on oxides, the gap in r²SCAN with a U missed measured ones by 0.5 eV on average, and was about as often too wide as too narrow.", "r²SCAN+U can choose the wrong magnetic order, or give one to a crystal that really has none."], "caution": "Some of these results are doubtful; see the notes after them.", "structure": {"cell": {"a": 11.123, "c": 11.375}, "sites": [["Rb", "18e", 0.3731, 0, 0.25], ["Cr", "6b", 0, 0, 0], ["O", "36f", 0.0087, 0.1506, 0.3948], ["H", "36f", 0.0552, 0.1447, 0.3255]], "relaxed_in": "r²SCAN+U (U = 1 eV on Cr)", "starting_structure": "a calculated one from the Materials Project"}, "values": {"has_imaginary_modes": null, "highest_frequency_cm-1": 3788, "optical_frequencies_at_gamma_cm-1": [-27, 23, 55, 55, 55, 55, 69, 72, 72, 82, 86, 87, 87, 94, 94, 110, 115, 115, 118, 122, 122, 124, 139, 145, 145, 146, 154, 154, 196, 209, 210, 219, 219, 244, 244, 250, 250, 286, 286, 294, 294, 299, 299, 300, 318, 379, 388, 388, 393, 393, 397, 398, 398, 436, 436, 439, 439, 439, 450, 454, 454, 475, 485, 575, 575, 602, 602, 657, 657, 659, 659, 662, 691, 761, 773, 773, 794, 794, 798, 828, 856, 3782, 3782, 3784, 3784, 3784, 3784, 3785, 3785, 3786, 3786, 3787, 3787], "highest_longitudinal_frequency_at_gamma_cm-1": 3788, "frequencies_at_zone_boundary_cm-1": {"q = (1/2, 0, 1/2)": [34, 34, 45, 45, 48, 48, 59, 59, 69, 69, 78, 78, 83, 83, 86, 86, 93, 93, 110, 110, 116, 116, 120, 120, 134, 134, 148, 148, 150, 150, 187, 187, 223, 223, 228, 228, 231, 231, 264, 264, 272, 272, 292, 292, 299, 299, 308, 308, 388, 388, 390, 390, 395, 395, 414, 414, 416, 416, 445, 445, 448, 448, 482, 482, 490, 490, 582, 582, 598, 598, 655, 655, 659, 659, 674, 674, 777, 777, 783, 783, 793, 793, 846, 846, 3783, 3783, 3783, 3783, 3784, 3784, 3785, 3785, 3786, 3786, 3787, 3787], "q = (0, 1/2, 1)": [34, 45, 46, 50, 54, 60, 65, 67, 75, 76, 79, 80, 80, 81, 88, 88, 94, 100, 108, 118, 121, 122, 123, 124, 124, 131, 141, 144, 146, 152, 153, 193, 216, 219, 220, 231, 242, 244, 250, 251, 277, 281, 288, 289, 294, 301, 302, 314, 369, 387, 388, 393, 395, 397, 397, 404, 436, 438, 442, 442, 457, 466, 474, 478, 488, 512, 580, 585, 591, 595, 641, 652, 664, 665, 670, 679, 762, 776, 780, 789, 800, 802, 827, 859, 3782, 3782, 3782, 3783, 3784, 3785, 3785, 3785, 3786, 3786, 3787, 3787], "q = (0, 0, 3/2)": [60, 60, 60, 60, 68, 68, 75, 75, 75, 75, 83, 83, 83, 83, 84, 84, 92, 92, 105, 105, 122, 122, 122, 122, 126, 126, 146, 146, 146, 146, 180, 180, 225, 225, 225, 225, 229, 229, 264, 264, 264, 264, 294, 294, 294, 294, 304, 304, 386, 386, 389, 389, 389, 389, 405, 405, 405, 405, 467, 467, 483, 483, 483, 483, 496, 496, 586, 586, 586, 586, 656, 656, 656, 656, 669, 669, 778, 778, 786, 786, 786, 786, 850, 850, 3783, 3783, 3783, 3783, 3784, 3784, 3786, 3786, 3786, 3786, 3786, 3786]}, "dispersion_cm-1": {"(ζ, 0, 0)": {"ζ = 0": [-27, 0, 0, 0, 23, 55, 55, 55, 63, 69, 72, 72, 82, 86, 87, 91, 94, 94, 110, 115, "…", 3784, 3785, 3785, 3786, 3786, 3787, 3787], "ζ = 3/4*": [42, 44, 56, 56, 57, 62, 64, 68, 74, 76, 79, 80, 80, 85, 86, 88, "…", 3785, 3785, 3786, 3786, 3787, 3787], "ζ = 3/2": [34, 45, 46, 50, 54, 60, 65, 67, 75, 76, 79, 80, 80, 81, 88, "…", 3785, 3786, 3786, 3787, 3787]}, "(ζ, ζ, 0)": {"ζ = 0": [-27, 0, 0, 0, 23, 55, 55, 55, 63, 69, 72, 72, 82, 86, 87, 91, 94, 94, 110, 115, "…", 3784, 3785, 3785, 3786, 3786, 3787, 3787], "ζ = 1/3*": [29, 36, 40, 50, 55, 57, 65, 71, 71, 72, 75, 77, 79, 81, 88, "…", 3785, 3785, 3786, 3786, 3787, 3787], "ζ = 1/2": [34, 45, 46, 50, 54, 60, 65, 67, 75, 76, 79, 80, 80, 81, 88, "…", 3785, 3786, 3786, 3787, 3787]}, "(0, 0, ζ)": {"ζ = 0": [0, 0, 0, 23, 55, 55, 55, 55, 68, 69, 72, 72, 82, 86, 87, 87, 94, 94, 114, 115, 115, 118, 121, 121, "…", 3784, 3785, 3786, 3786, 3787, 3787, 3788], "ζ = 3/4*": [38, 38, 55, 55, 55, 62, 64, 64, 69, 76, 77, 77, 82, 83, 83, 94, 94, 96, 102, 108, 119, 119, "…", 3785, 3785, 3785, 3786, 3786, 3787, 3787], "ζ = 3/2": [60, 60, 60, 60, 67, 67, 75, 75, 75, 75, 83, 83, 83, 83, 84, 84, 92, 92, 105, 105, 122, 122, 122, 122, 126, 126, 146, 146, 146, 146, 180, 180, 225, 225, 225, 225, 229, 229, 264, 264, 264, 264, 293, 293, 293, 293, "…", 850, 850, 3783, 3783, 3783, 3783, 3784, 3784, 3786, 3786, 3786, 3786, 3786, 3786]}}, "density_of_states": {"bin_width_cm-1": 200, "percent_of_modes": [33, 23, 16, 12, 3, 0, 0, 0, 0, 0, 0, 0, 0, 0, 0, 0, 0, 0, 12], "percent_imaginary": "<0.1"}, "mean_frequency_cm-1": null, "zero_point_energy_meV_per_atom": null, "vibrational_entropy_J_per_K_mol_atoms": null, "isochoric_heat_capacity_J_per_K_mol_atoms": null}, "ground_state": {"method": "r²SCAN+U", "program": "our DFT code", "energy_above_hull_meV_per_atom": 0, "magnetic_order": "antiferromagnetic"}, "notes_on_the_results": {"notes": ["It isn't settled whether any mode is imaginary. The lowest calculated mode is 27i cm⁻¹ at Γ. That mode's stiffness is within the calculation's noise of zero. It has 67% of its kinetic energy on Rb, 20% on O and 12% on H, and moves the atoms mostly perpendicular to c. H moves furthest.", "The sums over the modes don't count as values, since they need every mode to be real, which is in doubt. With every imaginary mode taken as a real one of the same size, the sums over the zone give a mean frequency of 763 cm⁻¹, a zero-point energy of 141.9 meV per atom, and at 298 K an entropy of 21.6 and a heat capacity of 17.0 J/(K·mol of atoms). The lowest gap in the spectrum runs from 196 to 209 cm⁻¹.", "The forces are those of its calculated antiferromagnetic order at 0 K.", "The remaining notes are on the crystal's structure and ground state.", "Learned potentials relaxed some other structures of this formula and put them higher, and DFT didn't calculate them, so one may still be lower."]}, "run_times": {"this_property": ["Our DFT code, r²SCAN+U single point, 78 runs (spin-polarised): from 14 s (32 atoms, 4×4×4 k-mesh) to 93 s (64 atoms, 32 k-points) on 16 vCPUs (AMD EPYC), summing to 81 min.", "Our DFT code, PBEsol+U single point (32 atoms, 3×3×3 k-mesh, spin-polarised): 10 s on 4 vCPUs (AMD EPYC).", "Our DFT code, PBEsol+U single point (32 atoms, 5×5×5 k-mesh, spin-polarised): 13 s on 16 vCPUs (AMD EPYC).", "Our DFT code, PBEsol+U relaxation (32 atoms, 3×3×3 k-mesh, spin-polarised, 8 steps): 11 s on 16 vCPUs (AMD EPYC).", "Our DFT code, PBEsol+U single point with band energies, 2 runs (32 atoms, 5×5×5 k-mesh, spin-polarised): 17 s (bands at 29 k-points) and 23 s (bands at 53 k-points) on 16 vCPUs (AMD EPYC).", "Our DFT code, PBEsol+U DFPT permittivity and Born charges with their ground state (32 atoms, 54 k-points, further k-points of its own for the field's response, spin-polarised): 49 s on 16 vCPUs (AMD EPYC).", "phonopy, phonon spectrum and thermal properties from given force constants (32 atoms): 7 s on 4 vCPUs (AMD EPYC).", "phonopy, phonon density of states from given force constants (32 atoms): 3 s on 4 vCPUs (AMD EPYC).", "phonopy, phonon dispersion from given force constants (32 atoms): 2 s on 4 vCPUs (AMD EPYC).", "Together these used 22 vCPU-hours."]}}